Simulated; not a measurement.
{"series": "A molecule breaks one of a surface atom's bonds (the etchant: HF; the surface: Si(100)-(2×1), with one H on each dimer atom; the site: 1; the bond: to *SiH (a dimer bond); the atom's end groups: F; the atom's bonds to the solid: 3; the dopant: As)", "what_changes": "the proton's relay", "about": "These values are gathered from the members' own records, and the series may have further members that aren't given here. A pair of members is compared in the methods that have both. The methods disagree on it if two put it in opposite orders, each by more than any stated margin, and it's otherwise too close to tell if one is within that margin. Signs are counted likewise. A percentage is null where the mean size is within the margin. Agreement between methods doesn't show that they're right.", "quantities": [{"quantity": "the adsorption energy, in eV", "methods_and_checks": ["Plane-wave PAW DFT on slabs in VASP 6.6.1, with no zero-point terms. A learned potential proposed the structures, r²SCAN+rVV10 converged them, and any other method is a single point on those. Where 17 saddles from the same search were set against experiments, mostly for small molecules on silicon and metals, r²SCAN+rVV10's energy from the gas was off by 0.38 eV on average (70% of their mean size), and too low in 16. Against seven measured activation energies of eliminations from silanes, halodisilanes and germanes in the gas, r²SCAN+rVV10 with zero-point terms was off by 0.18 eV on average (8%), and missed our mark on the changes between like reactions (0.28 eV off, or about 100% of their mean size). On those molecules ωB97M-V (7%) and CCSD(T) (5%) met our marks. The highest step of one atom's removal didn't predict the measured activation energies of eight whole etches of Si and SiO₂, and missed our mark. Three of those, all by halogens or their atoms, had a stage for which no path to a stable product was found, and the other five were off by 0.8 eV on average (about 80%). These checks, and any counts of repeated searches, are from calculations in our DFT code, another code. The quickest 26 of 28 steps that were searched afresh in both codes had the same sort of outcome, though in one a search found only a part of the path. Their r²SCAN+rVV10 barriers and other energies differed by a mean 0.018 eV (under 2%), and by at most 0.05 eV but for two reaction energies (0.13 and 0.28 eV), whose searches probably found different products. The other 2 weren't compared. RPBE has no dispersion term, so can put a state that dispersion binds, as it does a large adsorbed molecule, far too high. The methods' agreement is therefore also counted without it."], "members": [{"member": "H₂O", "note": "Its own record lists a doubt.", "r²SCAN+rVV10": -0.95, "HSE06-D3(BJ)": -0.85, "rev-vdW-DF2": -0.88, "RPBE": -0.3}, {"member": "none", "note": "Its own record lists a doubt.", "r²SCAN+rVV10": -0.39, "HSE06-D3(BJ)": -0.33, "rev-vdW-DF2": -0.36, "RPBE": -0.07}], "agreement": {"margin": 0.03, "all methods but RPBE": {"on_each_member's_sign": {"agree": 2, "disagree": 0}, "on_each_pair's_order": {"agree": 1, "disagree": 0}}, "all methods": {"on_each_member's_sign": {"agree": 2, "disagree": 0}, "on_each_pair's_order": {"agree": 1, "disagree": 0}}, "HSE06-D3(BJ) against r²SCAN+rVV10": {"on_each_member's_sign": {"agree": 2, "disagree": 0}, "on_each_pair's_order": {"agree": 1, "disagree": 0}, "mean_difference": 0.08, "mean_absolute_difference_as_percent_of_the_mean_size": 11.9, "mean_absolute_difference_in_changes_between_members_as_percent_of_their_mean_size": 7.1}, "rev-vdW-DF2 against r²SCAN+rVV10": {"on_each_member's_sign": {"agree": 2, "disagree": 0}, "on_each_pair's_order": {"agree": 1, "disagree": 0}, "mean_difference": 0.05, "mean_absolute_difference_as_percent_of_the_mean_size": 7.5, "mean_absolute_difference_in_changes_between_members_as_percent_of_their_mean_size": 7.1}, "RPBE against r²SCAN+rVV10": {"on_each_member's_sign": {"agree": 2, "disagree": 0}, "on_each_pair's_order": {"agree": 1, "disagree": 0}, "mean_difference": 0.485, "mean_absolute_difference_as_percent_of_the_mean_size": 72.4, "mean_absolute_difference_in_changes_between_members_as_percent_of_their_mean_size": 58.9}}}, {"quantity": "the reaction energy, in eV", "methods_and_checks": ["Plane-wave PAW DFT on slabs in VASP 6.6.1, with no zero-point terms. A learned potential proposed the structures, r²SCAN+rVV10 converged them, and any other method is a single point on those. Where 17 saddles from the same search were set against experiments, mostly for small molecules on silicon and metals, r²SCAN+rVV10's energy from the gas was off by 0.38 eV on average (70% of their mean size), and too low in 16. Against seven measured activation energies of eliminations from silanes, halodisilanes and germanes in the gas, r²SCAN+rVV10 with zero-point terms was off by 0.18 eV on average (8%), and missed our mark on the changes between like reactions (0.28 eV off, or about 100% of their mean size). On those molecules ωB97M-V (7%) and CCSD(T) (5%) met our marks. The highest step of one atom's removal didn't predict the measured activation energies of eight whole etches of Si and SiO₂, and missed our mark. Three of those, all by halogens or their atoms, had a stage for which no path to a stable product was found, and the other five were off by 0.8 eV on average (about 80%). These checks, and any counts of repeated searches, are from calculations in our DFT code, another code. The quickest 26 of 28 steps that were searched afresh in both codes had the same sort of outcome, though in one a search found only a part of the path. Their r²SCAN+rVV10 barriers and other energies differed by a mean 0.018 eV (under 2%), and by at most 0.05 eV but for two reaction energies (0.13 and 0.28 eV), whose searches probably found different products. The other 2 weren't compared. RPBE has no dispersion term, so can put a state that dispersion binds, as it does a large adsorbed molecule, far too high. The methods' agreement is therefore also counted without it. A relay comes back unchanged, so it can't change this energy. Any differences here only show which forms of the surface and the product each case's search found."], "members": [{"member": "H₂O", "note": "Its own record lists a doubt.", "r²SCAN+rVV10": -1.46, "HSE06-D3(BJ)": -1.24, "rev-vdW-DF2": -1.29, "RPBE": -0.86}, {"member": "none", "note": "Its own record lists a doubt.", "r²SCAN+rVV10": -1.45, "HSE06-D3(BJ)": -1.24, "rev-vdW-DF2": -1.29, "RPBE": -0.85}], "agreement": {"margin": 0.03, "all methods but RPBE": {"on_each_member's_sign": {"agree": 2, "disagree": 0}, "on_each_pair's_order": {"agree": 0, "disagree": 0, "too_close_to_tell": 1}}, "all methods": {"on_each_member's_sign": {"agree": 2, "disagree": 0}, "on_each_pair's_order": {"agree": 0, "disagree": 0, "too_close_to_tell": 1}}, "HSE06-D3(BJ) against r²SCAN+rVV10": {"on_each_member's_sign": {"agree": 2, "disagree": 0}, "on_each_pair's_order": {"agree": 0, "disagree": 0, "too_close_to_tell": 1}, "mean_difference": 0.215, "mean_absolute_difference_as_percent_of_the_mean_size": 14.8, "mean_absolute_difference_in_changes_between_members_as_percent_of_their_mean_size": null}, "rev-vdW-DF2 against r²SCAN+rVV10": {"on_each_member's_sign": {"agree": 2, "disagree": 0}, "on_each_pair's_order": {"agree": 0, "disagree": 0, "too_close_to_tell": 1}, "mean_difference": 0.165, "mean_absolute_difference_as_percent_of_the_mean_size": 11.3, "mean_absolute_difference_in_changes_between_members_as_percent_of_their_mean_size": null}, "RPBE against r²SCAN+rVV10": {"on_each_member's_sign": {"agree": 2, "disagree": 0}, "on_each_pair's_order": {"agree": 0, "disagree": 0, "too_close_to_tell": 1}, "mean_difference": 0.6, "mean_absolute_difference_as_percent_of_the_mean_size": 41.2, "mean_absolute_difference_in_changes_between_members_as_percent_of_their_mean_size": null}}}]}